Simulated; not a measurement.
{"formula": "Pb4Ga4GeS12", "space_group": "P-42_1c", "property": "Bader charges", "method": {"name": "r²SCAN, with Bader's analysis of the density", "program": "our DFT code", "known_error": "In our tests on over 100 crystals, our DFT code's and VASP's mean charges of an element differed by 0.01 e in the median, and by about 0.3 e at most, in perchlorates, where our DFT code's match a calculation with all the electrons."}, "notes": ["Sites are numbered by element in the order of the structure's list, and are given only where an element's atoms differ by 0.05 e or more.", "A Bader charge is not an oxidation state: in a salt it's usually smaller, and in an alloy it also counts how the atoms share the space.", "Our own script averages the atoms' charges, and gives any maximum of the density on a bond between two like atoms of a non-metal or metalloid to those atoms.", "The values leave out spin–orbit coupling.", "The remaining notes are on the crystal's structure and ground state.", "The gap in r²SCAN is typically 20 to 30% too narrow, by our tests.", "With spin–orbit coupling a gap in r²SCAN is usually too narrow, so it needn't be nearer the real one than the gap without."], "caution": "The crystal's structure or ground state is in some doubt; see the notes after the results.", "values": {"mean_charges_e": {"Pb": 1.13, "Ga": 1.3, "Ge": 1.43, "S": -0.93}, "charges_of_unlike_sites_e": {"S1": -1.0, "S2": -0.84, "S3": -0.95}, "mean_basin_volumes_Å3": {"Pb": 25.7, "Ga": 12.1, "Ge": 12.7, "S": 28.6}}, "structure": {"cell": {"a": 12.782, "c": 6.21}, "sites": [["Pb", "8e", 0.0079, 0.3166, 0.4057], ["Ga", "8e", 0.148, 0.764, 0.957], ["Ge", "2a", 0, 0, 0], ["S", "8e", 0.019, 0.6406, 0.9652], ["S", "8e", 0.0923, 0.0966, 0.2294], ["S", "8e", 0.1898, 0.7943, 0.3092]], "relaxed_in": "r²SCAN", "starting_structure": "a measured one from the Crystallography Open Database"}, "ground_state": {"method": "r²SCAN", "program": "our DFT code", "energy_above_hull_meV_per_atom": 6, "magnetic_order": "none"}, "notes_on_the_results": {"notes": ["The remaining notes are on the crystal's structure and ground state.", "The ground state's band edges weren't searched for again with spin–orbit coupling, so its gap with that may be too wide."]}, "run_times": {"this_property": ["Our DFT code, r²SCAN single point with Bader charges (42 atoms, 54 k-points): 49 s on 16 vCPUs (AMD EPYC)."]}}